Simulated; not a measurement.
{"formula": "FrYMnTe3", "space_group": "Cmcm", "property": "magnetic ordering temperature, exchange couplings and magnons", "method": {"name": "r²SCAN linear response, with a classical Monte Carlo", "program": "The DFT code and UppASD 6.0.2", "known_error": "On insulators it came within a fifth of the measured ordering temperature for 10 of 16 in our first test, but within a quarter for only 3 of 11 in a second, where it gave 0.5 to 5 times the measured one."}, "notes": ["The spins are turned slightly, with all the electrons free to relax, and the energy is mapped on E = −Σ J e·e over pairs of unit vectors, so a positive J favours parallel spins.", "The response is on a k-mesh of 24 points, with 252 empty bands and a smearing of 0.05 eV.", "The Curie–Weiss temperature is much rougher than an ordering temperature, and can have the wrong sign where couplings compete.", "A coupling's neighbours are the number of such pairs that an atom of its first site has, on average.", "With the same couplings, quantum spins S would have mean-field and Curie–Weiss temperatures (S + 1)/S times as large as these classical ones.", "For Cr, Mn, Fe and Ni, r²SCAN's couplings are about 1.1 to 1.7 times too strong (judging by Alaei et al., arXiv:2504.15764). Classical spins order too low, which partly hides that in the temperature.", "The values leave out spin–orbit coupling.", "The remaining notes are on the crystal's structure and ground state.", "Nearly all the compounds of Fr from which the hull is built are copies of like elements' compounds, so a missing competing phase is likelier than usual.", "Without a U, the gap in r²SCAN+rVV10 of a compound with moments on an open d shell can be several times too narrow.", "With spin–orbit coupling a gap in r²SCAN+rVV10 is usually too narrow, so it needn't be nearer the real one than the gap without.", "r²SCAN+rVV10 can choose the wrong magnetic order, or give one to a crystal that really has none."], "caution": "Some of these results are doubtful; see the notes after them.", "values": {"neel_temperature_K": 92, "mean_field_temperature_K": 189, "curie_weiss_temperature_K": -224, "model_keeps_the_order": true, "magnon_bandwidth_meV": 22, "fastest_magnon_speed_km_per_s": 15, "mean_spins_with_what_they_induce_μB": {"Mn": 4.9}, "chief_couplings": [{"pair": "Mn–Mn", "distance_Å": 4.43, "neighbours": 2, "spins": "opposed", "J_meV": -14.1}, {"pair": "Mn–Mn", "distance_Å": 6.02, "neighbours": 2, "spins": "parallel", "J_meV": -2.4}, {"pair": "Mn–Mn", "distance_Å": 7.48, "neighbours": 4, "spins": "opposed", "J_meV": -6.3}, {"pair": "Mn–Mn", "distance_Å": 9.52, "neighbours": 4, "spins": "half opposed", "J_meV": -0.12}]}, "structure": {"cell": {"a": 4.432, "b": 17.061, "c": 11.729}, "sites": [["Fr", "4c", 0, 0.257, 0.25], ["Y", "4a", 0, 0, 0], ["Mn", "4c", 0, 0.5399, 0.25], ["Te", "4c", 0, 0.9438, 0.25], ["Te", "8f", 0, 0.3787, 0.5533]], "relaxed_in": "r²SCAN+rVV10", "starting_structure": "a guess, made by putting other elements into a structure that a learned potential had relaxed, and scaling its cell"}, "ground_state": {"method": "r²SCAN+rVV10", "program": "dft", "energy_above_hull_meV_per_atom": 0, "magnetic_order": "antiferromagnetic"}, "notes_on_the_results": {"notes": ["In this calculation it is an insulator.", "All of one atom's couplings add up to: Mn +48.8 meV. In such a sum each counts as positive where it favours this order. The model fades them out between 7 and 14 Å, and each sum is of the faded ones, though the chief couplings are given whole. In the model, parallel spins lie 53 meV per spin above this order, with the structure held.", "In the model this order is stable against every small turn, so no spiral, canting or other order lies lower.", "In one direction its order has next to no stiffness, since its layers or chains are hardly coupled or since couplings cancel, and a lone layer or chain of such spins never quite orders. So the Monte Carlo's figure is only an estimate: the temperature at which the order spreads across the finite sample that was simulated, or across one of its layers. Whether and where the real crystal orders would depend on its anisotropy and on quantum fluctuations, which are left out.", "The magnons are from linear spin-wave theory without anisotropy. The long waves' speed in the slowest direction couldn't be settled.", "The remaining notes are on the crystal's structure and ground state.", "The ground state's band edges weren't searched for again with spin–orbit coupling, so its gap with that may be too wide."]}, "run_times": {"this_property": ["r²SCAN single point (24 atoms, 20 k-points, spin-polarised, light settings): 18 s on 16 vCPUs (AMD EPYC).", "r²SCAN single point with exchange couplings (24 atoms, 24 k-points, spin-polarised): 5.8 min on 32 vCPUs (Intel Xeon).", "UppASD, classical Heisenberg Monte Carlo temperature scan with the model's ground state and spin waves (4 spins and 100 couplings per cell, supercells of some thousands of spins): 29 s on 16 vCPUs (Intel Xeon).", "Together these used 3.3 vCPU-hours."]}}